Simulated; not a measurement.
{"formula": "BaCa2Cu2Ge2", "space_group": "R-3m", "property": "plasma frequency and Fermi velocity", "method": {"name": "r²SCAN", "program": "The DFT code and BoltzTraP2 26.3.1", "known_error": "In our tests on 28 metals, its plasma frequencies missed the measured ones by 13% in the median and were mostly too high, most of all in the magnets Fe and FeSn, at 1.7 and 2.6 times the measured."}, "notes": ["BoltzTraP2 interpolated the bands from 144 irreducible k-points. The sums over the Fermi surface are at 300 K, without spin–orbit coupling. The plasma frequency is Drude's, unscreened. All electrons are taken to have one mean free path λ, which isn't calculated. Correlations that make electrons heavier are left out."], "values": {"plasma_frequency_eV": 1.67, "rms_fermi_velocity_1e5_m_per_s": 3.55, "resistivity_times_mean_free_path_1e-16_ohm_m2": 66.0, "lowest_plasma_frequency_eV": 1.51, "highest_plasma_frequency_eV": 1.75, "resistivity_times_mean_free_path_along_best_axis_1e-16_ohm_m2": 58.7, "resistivity_times_mean_free_path_along_worst_axis_1e-16_ohm_m2": 87.8}, "structure": {"cell": {"a": 4.502, "c": 29.456}, "sites": [["Ba", "3a", 0, 0, 0], ["Ca", "6c", 0, 0, 0.1277], ["Cu", "6c", 0, 0, 0.4139], ["Ge", "6c", 0, 0, 0.2506]], "relaxed_in": "r²SCAN", "starting_structure": "a calculated one from the Alexandria database"}, "ground_state": {"method": "r²SCAN", "program": "dft", "energy_above_hull_meV_per_atom": 60, "magnetic_order": "none"}, "notes_on_the_results": {"notes": ["The plasma frequency is 1.75 eV in the ab plane and 1.51 along c, with a root mean square of 1.67. On their own k-mesh, these sums have 0.21 states per eV and atom at the Fermi level.", "The resistivity times λ is 58.7 × 10⁻¹⁶ Ω m² in the ab plane and 87.8 along c, with a harmonic mean of 66.0."]}, "run_times": {"this_property": ["r²SCAN single point with band energies, 2 runs (7 atoms, 338 k-points): 16 s (bands at 50 k-points) and 23 s (bands at 144 k-points) on 4 vCPUs (AMD EPYC).", "r²SCAN single point with band energies (7 atoms, 338 k-points, bands at 320 k-points): 14 s on 16 vCPUs (AMD EPYC).", "BoltzTraP2, band interpolation and Boltzmann transport, 2 runs (7 atoms, 5 bands): 4 s (50 irreducible k-points) and 4 s (144 irreducible k-points) on 4 vCPUs (AMD EPYC).", "Together these used 6.9 vCPU-minutes."]}}